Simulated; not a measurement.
{"formula": "ZrTeSe", "space_group": "C2/m", "property": "orbital make-up of the electronic states", "method": {"name": "r²SCAN+rVV10, with Löwdin's projections of the states", "program": "our DFT code", "known_error": "In our tests on 61 crystals, our DFT code and VASP agreed within 0.05 eV on a centre and 1 point on a share nine times in ten, but another choice of orbitals often changes a share by 10 to 60% of itself, and typically moves a centre by 0.1 eV, or by 0.3 for an early metal's d and 0.7 for a metal's p."}, "notes": ["Our DFT code projects the states on free atoms' orbitals, made orthogonal by Löwdin's method, and our own script averages over energy, so counts and shares are approximate.", "A shell's centre is the mean energy of the middle 80% of its filled states, over all its element's atoms, and its marks are the means around their 10% and 90% points. Its count includes its share of the bonds, so a formally empty shell has one too.", "Energies are from the Fermi level, and states are counted down to −17 eV. A shell may have gaps between its marks, so its centre is a mean and needn't be a level. Weight in a distant band can pull a mark far out, and the centre too.", "Densities of states are of both spins, and are converged to about 5%, except beside narrow peaks and in dips. Those at the Fermi level are averaged over about 0.1 eV, so beside a steep edge they take in its tail.", "The rest of the states lies in shells that aren't named, such as most elements' outer s, or in no orbital, as between the atoms. Most metals' empty p shells aren't projected on, so their neighbours' counts and shares take in part of that weight.", "These states are calculated without spin–orbit coupling, which would split Se 4p and Te 5p."], "caution": "The crystal's structure or ground state is in some doubt; see the notes after the results.", "structure": {"cell": {"a": 14.505, "b": 3.894, "c": 6.737, "beta": 115.69}, "sites": [["Zr", "4i", 0.2497, 0, 0.259], ["Te", "4i", 0.1119, 0, 0.7909], ["Se", "4i", 0.3667, 0, 0.6963]], "relaxed_in": "r²SCAN+rVV10", "starting_structure": "a calculated one from the Alexandria database"}, "values": {"filled_shells": {"Zr 4d": {"electrons_per_atom": 2.8, "centre_eV": null, "lower_mark_eV": null, "upper_mark_eV": -1.5}, "Te 5s": {"electrons_per_atom": 1.8, "centre_eV": -11.0, "lower_mark_eV": -11.3, "upper_mark_eV": -8.5}, "Te 5p": {"electrons_per_atom": 4.4, "centre_eV": -2.48, "lower_mark_eV": -4.3, "upper_mark_eV": -1.1}, "Se 4p": {"electrons_per_atom": 4.5, "centre_eV": -3.32, "lower_mark_eV": -4.6, "upper_mark_eV": -1.5}}, "states_at_the_fermi_level_per_eV_per_atom": 0.04, "mean_states_per_eV_per_atom_in_ranges_from_the_fermi_level": {"−1.5 to 0 eV": 0.38, "−0.3 to 0 eV": 0.029, "0 to 0.3 eV": 0.17, "0 to 1.5 eV": 0.53}, "shares_at_the_fermi_level_percent": {"Zr 4d": 71, "Te 5p": 13, "Se 4p": 11, "Te 5s": 1, "the rest": 4}, "states_at_the_fermi_level_per_eV_per_atom_of_its_element": {"Zr 4d": 0.085, "Te 5s": 0.001, "Te 5p": 0.016, "Se 4p": 0.013}}, "ground_state": {"method": "r²SCAN+rVV10", "program": "our DFT code", "energy_above_hull_meV_per_atom": 3, "magnetic_order": "none"}, "notes_on_the_results": {"notes": ["Part of Zr 4d lies far down, among the s bands, which pull its lower mark down to −8.4 eV, and can pull its centre too, which comes out at −3.25 eV, so neither is given as a value.", "Within 1.5 eV of the Fermi level the density of states, per eV and atom and averaged over about 0.1 eV, is highest (1.02) at −1.45 eV. Within 1.5 eV of the Fermi level it is lowest (0.022) at −0.10 eV.", "The remaining notes are on the crystal's structure and ground state.", "The ground state's bands, in r²SCAN+rVV10, touch or overlap only slightly, and that functional can close a real gap.", "Spin–orbit coupling takes the ground state's density of states at the Fermi level from 0.04 to 0.07 per eV per atom."]}, "run_times": {"this_property": ["Our DFT code, r²SCAN+rVV10 single point with density of states (6 atoms, 600 k-points, 3,564-point k-mesh for the density of states): 39 s on 16 vCPUs (AMD EPYC)."]}}